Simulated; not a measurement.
{"formula": "TiAs2O7", "space_group": "C2/c", "property": "point defect", "of": {"defect": "interstitial H"}, "method": {"name": "r²SCAN supercell at one k-point, searched from several starting structures in PBEsol, corrected for its size, and set against HSE06's band edges", "program": "VASP 6.6.1, with our DFT code for the band edges and the permittivity, and pydefect 0.10.1 for the correction", "known_error": "This sort of defect wasn't checked systematically, but donors' levels deeper than 0.1 eV were 0.4 eV from measured ones on average, and anion vacancies' 0.6 eV; formation energies were 0.5 eV off for Schottky and Frenkel pairs, nearly all in halides, and a like calculation of neutral oxygen vacancies was 0.8 eV off."}, "notes": ["Charges from +1 to −1 were calculated, in a supercell of 80 atoms whose images lie 10.3 Å apart. There, at one mean-value k-point, away from Γ, VASP relaxed eleven defect structures with PBEsol, and then, with r²SCAN, the best at each charge that the defect held. A relaxation stops, often at its first step in the second functional, once it is predicted to gain under 4 meV more in the first or 8 meV in the second, and that gain is counted. One that runs out of steps may have up to 50 meV left. The size correction (after Kumagai and Oba) uses a static permittivity of 14 to 21 by axis.", "Only its likeliest places were calculated, so a lower one may have been missed. Only the nearest neighbours are listed, so longer bonds may be left out. In such a compound of Ti, HSE06's gap may be too wide as well as too narrow, and the levels' depths err with it. The edges' error also passes into the formation energies of charged states, and of those with a shallow or localised carrier.", "The remaining notes are on the crystal's structure and ground state.", "In a wide-gap oxide of Ti, V, Nb, Ta, Mo or W, the gap in r²SCAN is typically 0 to 15% below the measured edge of absorption, by our tests."], "caution": "Some of these results are doubtful; see the notes after them.", "structure": {"cell": {"a": 6.903, "b": 7.973, "c": 9.459, "beta": 103.96}, "sites": [["Ti", "4a", 0, 0, 0], ["As", "8f", 0.1945, 0.3664, 0.1988], ["O", "4e", 0, 0.4716, 0.25], ["O", "8f", 0.1059, 0.1817, 0.13], ["O", "8f", 0.1296, 0.1607, 0.6466], ["O", "8f", 0.2408, 0.0086, 0.9228]], "relaxed_in": "r²SCAN", "starting_structure": "a measured one from the Crystallography Open Database"}, "values": {"host_band_gap_eV": 4.58, "stable_charges": [1, 0, -1], "transition_levels": [{"charges": "+1/0", "above_valence_band_eV": 3.8, "below_conduction_band_eV": 0.78, "kind": "electron localised at the defect"}, {"charges": "0/-1", "above_valence_band_eV": null, "below_conduction_band_eV": null}], "formation_energy_with_fermi_level_at_valence_band_top_eV": {"+1": -2.53, "0": 1.27, "-1": 5.8}, "formation_energy_with_fermi_level_in_mid_gap_eV": -0.24, "growth_for_these_energies": {"favours_the_defect": "most", "chemical_potentials_from_elements_at_0_K_eV": {"H": -1.05}, "in_equilibrium_with": ["solid HAs₃O₆ from the Materials Project", "solid Ti₂O(AsO₄)₂·H₂O (structure by analogy)"]}, "unpaired_electrons": {"+1": 0, "0": 1, "-1": 0}, "capture_of_a_carrier": {"charge_before": 0, "captures": "hole", "zero_phonon_line_eV": 3.8, "relaxation_energy_eV": 0.8, "mean_phonon_energy_meV": 91, "huang_rhys_factor": 8.8, "classical_barrier_to_nonradiative_capture_eV": 2.81, "emission_peak_if_radiative_eV": 3.0, "emission_width_at_300_K_eV": 0.66}}, "ground_state": {"method": "r²SCAN", "program": "our DFT code", "energy_above_hull_meV_per_atom": 0, "magnetic_order": "none"}, "notes_on_the_results": {"notes": ["Aligned by the mean electrostatic potential, HSE06's valence-band top lies 0.79 eV below r²SCAN's, and its conduction-band bottom 0.54 eV above r²SCAN's, whose gap is 3.26 eV with the supercell's settings. Unless it is said below, a deep level stays put while those edges move, so its depth changes by that edge's shift.", "At the level (+1/0) the electron is localised on a single Ti (one with 6 O neighbours). Its energy is taken from the orbital that it fills, in the distorted cell with that orbital empty, since r²SCAN would spread it out, and moves with the conduction-band bottom from r²SCAN to HSE06. The level (0/−1) isn't settled, since if the localised electron comes out too deep, it comes out too near the conduction band. The crossing (+1/−1) doesn't depend on that, and lies 4.16 eV above the valence-band top.", "At a charge of +1, it has 1 O at 1.08 Å. At a charge of −1, it has 1 O at 1.02 Å. At a charge of 0 the defect has the localised electron. 85% of its orbital is on one Ti. The Ti's 6 bonds to O, of 1.86 to 2.18 Å, change by between −0.02 and +0.10 Å.", "From H₂ gas at 1000 K and 1 bar, whatever else that would form, H⁺ costs −2.87 eV with the Fermi level at the valence-band top.", "At a charge of 0 the defect can capture a hole from the valence-band top, which frees 3.80 eV. The atoms then move, by 1.7 amu^½ Å in mass-weighted distance, and give 0.80 eV to phonons, so the emission peaks at 3.00 eV. Of that relaxation, 0.33 eV is the correction for the cell's size, mostly for the ions' polarisation beyond it. The motion and its forces are only those within the cell. By the forces that set off that motion, the phonons' mean energy is 91 meV, and so the Huang–Rhys factor is 8.8. That makes the band 0.64 eV wide at half its height in the cold, and 0.66 eV at 300 K. The two states' parabolas cross 2.8 eV up, which is the classical barrier to capture without light. Any error in HSE06's gap passes into these energies. Stiff modes rule the phonons' mean energy, so the Huang–Rhys factor is a lower bound. The hole is taken from its band's edge, though by this method it first traps itself in this crystal, by 0.76 eV, which would lower the zero-phonon line by as much. In our tests in GaN, this method's emission peaks were 0.15 to 0.9 eV too low.", "H is bonded at −1 as it is at +1, so it isn't a hydride there, and the two electrons are on the host. By this method an electron also traps itself in the perfect crystal, by 0.45 eV, so no more than the rest of its depth binds it to the defect.", "These numbers aren't settled, and are only for information. Counted from the valence-band top, the runs put the level (0/−1) at 4.53 eV.", "H₂ and O₂ are taken as no richer than at 1000 K and 1 bar, and all else is at 0 K. Steam and hydrogen's other gaseous compounds are counted only as solids at 0 K, so in a crystal that hydrogen reduces easily the true formation energy is higher. With the Fermi level less than 2.53 eV above the valence-band top its energy is below zero, so it would form until it had pushed the Fermi level back.", "Another form of this crystal is 5 meV per atom lower, so this one may be unstable to a distortion that this supercell can't hold."]}, "run_times": {"this_property": ["Our DFT code, r²SCAN single point (20 atoms, 45 k-points): 10 s on 4 vCPUs (AMD EPYC).", "Our DFT code, HSE06 single point with band energies (20 atoms, 30 k-points, bands at 3 k-points): 74 s on 16 vCPUs (AMD EPYC).", "Our DFT code, r²SCAN single point with band energies (20 atoms, 75 k-points, bands at 4 k-points): 29 s on 4 vCPUs (AMD EPYC).", "Our DFT code, r²SCAN DFPT Γ-point phonons, permittivity and Born charges with their ground state (20 atoms, 45 k-points, further k-points of its own for the field's response): 58 s on 16 vCPUs (AMD EPYC).", "pydefect, finite-size charge corrections, 18 runs: 2 to 5 s each on 4 vCPUs (AMD EPYC), summing to 54 s.", "Its runs, timed or not, include those on the perfect crystal, and any on an element, but not those behind its hull of competing phases."]}}